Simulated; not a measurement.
{"formula": "Ni2HfSn", "space_group": "Fm-3m", "property": "sound speeds, the Debye temperature, and rough estimates of the thermal conductivity", "method": {"name": "Christoffel's equation for sound, starting from the crystal as relaxed in rev-vdW-DF2", "program": "VASP 6.6.1", "run_in": "rev-vdW-DF2", "by_quantity": ["Debye temperature, longitudinal speed of sound, transverse speed of sound: rev-vdW-DF2, from the elastic constants"], "in_general": "The elastic constants, from strained cells in the ground state's own method, give the speeds and the Debye temperature. Cahill's model gives the conductivity of a glass, and Slack's formula a rough one for the crystal, with no scattering calculated and the anharmonicity guessed from Poisson's ratio. In our test on 51 measured crystals, with r²SCAN's elastic constants, Slack's was typically off by a factor of 2.6, either way. The ground state's own program gives the stresses. Our own scripts fit the elastic constants to them, and apply the published formulas."}, "structure": {"cell": {"a": 6.241}, "sites": [["Ni", "8c", 0.25, 0.25, 0.25], ["Hf", "4a", 0, 0, 0], ["Sn", "4b", 0.5, 0.5, 0.5]], "relaxed_in": "rev-vdW-DF2", "starting_structure": "a measured one from the Crystallography Open Database"}, "values": {"longitudinal_sound_speed_of_a_polycrystal_in_km/s": 4.48, "shear_sound_speed_of_a_polycrystal_in_km/s": 2.09, "Debye_mean_of_the_sound_speeds_in_km/s": 2.32, "highest_sound_speed_in_any_direction_in_km/s": 4.84, "lowest_sound_speed_in_any_direction_in_km/s": 1.49, "acoustic_impedance_of_a_polycrystal_in_MRayl": 50.8, "Debye_temperature_from_the_elastic_constants_in_K": 278, "least_lattice_thermal_conductivity_at_300_K_by_Cahill's_model_in_W/(m_K)": 0.73, "lattice_thermal_conductivity_at_300_K_by_Slack's_formula_in_W/(m_K)": null}, "notes_on_the_results": {"notes": ["Sound, from the elastic constants by VASP's rev-vdW-DF2: in a polycrystal 4.48 km/s lengthwise and 2.09 in shear, from a bulk modulus of 162 GPa, a shear modulus of 49.6 GPa and a density of 11.33 g/cm³. Its acoustic impedance is 50.8 MRayl.", "The three waves' speeds in km/s are 4.15, 2.62 and 2.62 along a. Over all directions they range from 1.49 to 4.84.", "Debye temperature: 278 K, from a mean speed of 2.32 km/s, which is over the single crystal's directions and weights the slowest waves most.", "Cahill's model gives 0.73 W/(m K) at 300 K for the conductivity that its lattice would have as a glass, which is roughly the least that it could have.", "In rev-vdW-DF2 it is a metal, whose electrons carry and scatter heat, so Slack's estimate is left out."]}, "run_times": {"this_calculation": ["The learned potential PET-OMat, finite-difference Hessian to precondition DFT's relaxation, 2 runs (4 atoms): 8 s each on 4 vCPUs (AMD EPYC).", "VASP, rev-vdW-DF2 relaxation in a fixed cell for the elastic constants, 2 runs (4 atoms, 17×17×17 k-mesh, 2 steps): 6.0 to 6.4 min each on 16 vCPUs (AMD EPYC).", "Together these used 3.3 vCPU-hours."]}}